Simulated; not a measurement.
{"formula": "InGaP2", "space_group": "R3m", "property": "point defect", "of": {"defect": "P vacancy", "site": ["P", "3a", 0, 0, 0.6187]}, "method": {"name": "r²SCAN supercell at one k-point, searched from several starting structures in PBEsol, corrected for its size, and set against HSE06's band edges", "program": "VASP 6.6.1, with our DFT code for the band edges and the permittivity, and pydefect 0.10.1 for the correction", "known_error": "Seven anion vacancies' levels were 0.6 eV from measured ones on average; formation energies were 0.5 eV off for Schottky and Frenkel pairs, nearly all in halides, and a like calculation of neutral oxygen vacancies was 0.8 eV off."}, "caution": "Some of these results are doubtful; see the notes after them.", "structure": {"cell": {"a": 4.014, "c": 19.761}, "sites": [["In", "3a", 0, 0, 0], ["Ga", "3a", 0, 0, 0.4997], ["P", "3a", 0, 0, 0.1293], ["P", "3a", 0, 0, 0.6187]], "relaxed_in": "r²SCAN", "starting_structure": "a calculated one from the Materials Project"}, "values": {"host_band_gap_eV": 1.49, "stable_charges": [1, 0, -1], "transition_levels": [{"charges": "+1/0", "above_valence_band_eV": 0.87, "below_conduction_band_eV": 0.62}, {"charges": "0/-1", "above_valence_band_eV": 1.03, "below_conduction_band_eV": 0.45}], "formation_energy_with_fermi_level_at_valence_band_top_eV": {"+3": 1.44, "+1": 0.79, "0": 1.66, "-1": 2.69, "-2": 4.45, "-3": 6.3}, "formation_energy_with_fermi_level_in_mid_gap_eV": 1.53, "growth_for_these_energies": {"favours_the_defect": "most", "chemical_potentials_from_elements_at_0_K_eV": {"P": -0.76}, "in_equilibrium_with": ["the phases into which the crystal would decompose, in its place", "elemental In", "solid InP from the Materials Project"]}, "opposite_growth": {"chemical_potentials_from_elements_at_0_K_eV": {"P": 0.0}, "in_equilibrium_with": ["the phases into which the crystal would decompose, in its place", "elemental P"], "adds_to_formation_energy_eV": 0.76}, "unpaired_electrons": {"+1": 0, "0": 1, "-1": 0}, "capture_of_a_carrier": {"charge_before": 0, "captures": "hole", "zero_phonon_line_eV": 0.87, "relaxation_energy_eV": 0.22, "mean_phonon_energy_meV": 23, "huang_rhys_factor": 9.7, "classical_barrier_to_nonradiative_capture_eV": 0.48, "emission_peak_if_radiative_eV": 0.65, "emission_width_at_300_K_eV": 0.26}}, "ground_state": {"method": "r²SCAN", "program": "our DFT code", "energy_above_hull_meV_per_atom": 42, "magnetic_order": "none"}, "notes_on_the_results": {"notes": ["Charges from +3 to −3 were calculated, in a supercell of 48 atoms whose images lie 10.6 Å apart. There, at one mean-value k-point, away from Γ, VASP relaxed 22 defect structures with PBEsol, and then, with r²SCAN, the best at each charge that the defect held. A relaxation stops, often at its first step in the second functional, once it is predicted to gain under 4 meV more in the first or 8 meV in the second, and that gain is counted. One that runs out of steps may have up to 50 meV left. The size correction (after Kumagai and Oba) uses a static permittivity of 12.2 to 12.4 by axis. Of two sites it is on the one that is lowest at a charge of +3, by 0.39 eV in PBEsol. Its other charges were started only there, and on another site its levels may differ.", "Aligned by the mean electrostatic potential, HSE06's valence-band top lies 0.25 eV below r²SCAN's, and its conduction-band bottom 0.17 eV above r²SCAN's, whose gap is 1.07 eV with the supercell's settings. Unless it is said below, a deep level stays put while those edges move, so its depth changes by that edge's shift.", "At a charge of +1, its nearest Ga (at first 2.35 Å away) moves about 0.45 Å outwards, and its 3 nearest In (at first 2.50 Å away) move about 0.35 Å inwards. At a charge of 0, with one unpaired electron and 50% of the atoms' spin on two In, its nearest Ga (at first 2.35 Å away) moves about 0.4 Å outwards, and its 3 nearest In (at first 2.50 Å away) move by 0.3 to 0.6 Å inwards. At a charge of −1, its nearest Ga (at first 2.35 Å away) moves about 0.15 Å inwards, and its 3 nearest In (at first 2.50 Å away) move by 0.3 to 0.6 Å inwards.", "At a charge of +3 it or the atoms near it can rearrange, but the best such structure that was found misses being stable by 0.65 eV where it comes nearest: its nearest Ga (at first 2.35 Å away) moves about 0.55 Å outwards, and its 3 nearest In (at first 2.50 Å away) move about 0.4 Å outwards.", "These energies put the crystal 42 meV per atom above its competing phases of other formulas, so it is taken as level with them, which narrows the chemical potentials' range or fixes them.", "At a charge of 0 the defect can capture a hole from the valence-band top, which frees 0.87 eV. The atoms then move, by 3.7 amu^½ Å in mass-weighted distance, and give 0.22 eV to phonons, so the emission peaks at 0.65 eV. Of that relaxation, 0.04 eV is the correction for the cell's size, mostly for the ions' polarisation beyond it. The motion and its forces are only those within the cell. By the forces that set off that motion, the phonons' mean energy is 23 meV, and so the Huang–Rhys factor is 9.7. That makes the band 0.17 eV wide at half its height in the cold, and 0.26 eV at 300 K. The two states' parabolas cross 0.48 eV up, which is the classical barrier to capture without light. Any error in HSE06's gap passes into these energies. Stiff modes rule the phonons' mean energy, so the Huang–Rhys factor is a lower bound. In our tests in GaN, this method's emission peaks were 0.15 to 0.9 eV too low.", "The size correction reaches 1.7 eV, so the energy at a charge of −3 is less sure. The charge 0 is stable by only 0.08 eV, which is within this method's error, so it may not be stable at all.", "The remaining notes are on the crystal's structure and ground state.", "Another structure of this formula, one from Alexandria in space group I-42d, lies 30 meV per atom below the crystal.", "At its size, the gap in r²SCAN is typically 20 to 40% too narrow, by our tests, and can be under half the real one."]}, "run_times": {"this_property": ["Our DFT code, r²SCAN single point (4 atoms, 108 k-points): 6 s on 4 vCPUs (AMD EPYC).", "Our DFT code, HSE06 single point with band energies (4 atoms, 196 k-points, bands at 1 k-point): 26 s on 16 vCPUs (AMD EPYC).", "Our DFT code, r²SCAN single point with band energies (4 atoms, 196 k-points, bands at 4 k-points): 5 s on 4 vCPUs (AMD EPYC).", "Our DFT code, r²SCAN DFPT Γ-point phonons, permittivity and Born charges with their ground state (4 atoms, 256 k-points, 864-point k-mesh for the density and further k-points of its own for the field's response): 25 s on 16 vCPUs (AMD EPYC).", "pydefect, finite-size charge corrections, 27 runs: 2 to 3 s each on 4 vCPUs, summing to 64 s.", "Its runs, timed or not, include those on the perfect crystal, and any on an element, but not those behind its hull of competing phases."]}}